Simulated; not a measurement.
{"formula": "La3AgZn", "space_group": "Cmcm", "property": "electric field gradients and quadrupole couplings", "method": {"name": "r²SCAN", "program": "dft", "known_error": "In our tests on 74 crystals, none a known magnet or with a U, 83 quadrupole couplings lay typically 10% from the measured ones, but small ones can be far off, and in four salts with nearly degenerate d orbitals Fe's Mössbauer splittings were mostly 1.6 to 3 times too large."}, "notes": ["The gradients are for atoms at rest. Vzz is the tensor's principal value of largest size. A coupling is the size of eQVzz/h, for the isotope's tabulated quadrupole moment Q (Stone, IAEA, INDC(NDS)-0833, 2021). A site's number counts its element's sites in the structure's order."], "caution": "Some of these results are doubtful; see the notes after them.", "values": {"sites": {"La1": {"Vzz_1e21_V_per_m2": 2.64, "asymmetry": 0.28, "Vzz_axis": "along b", "isotope": "139La", "quadrupole_coupling_size_MHz": 13.1, "highest_NQR_line_MHz": 2.79}, "La2": {"Vzz_1e21_V_per_m2": 3.25, "asymmetry": 0.02, "Vzz_axis": "along b", "isotope": "139La", "quadrupole_coupling_size_MHz": 16.2, "highest_NQR_line_MHz": 3.47}, "La3": {"Vzz_1e21_V_per_m2": 3.22, "asymmetry": 0.28, "Vzz_axis": "along b", "isotope": "139La", "quadrupole_coupling_size_MHz": 16.1, "highest_NQR_line_MHz": 3.41}, "Ag": {"Vzz_1e21_V_per_m2": -0.93, "asymmetry": 0.26}, "Zn": {"Vzz_1e21_V_per_m2": -0.5, "asymmetry": 0.13, "isotope": "67Zn", "quadrupole_coupling_size_MHz": 1.46, "highest_NQR_line_MHz": 0.437}}}, "structure": {"cell": {"a": 5.397, "b": 20.226, "c": 5.397}, "sites": [["La", "4c", 0, 0.0656, 0.25], ["La", "4c", 0, 0.2496, 0.25], ["La", "4c", 0, 0.4325, 0.25], ["Ag", "4c", 0, 0.6556, 0.25], ["Zn", "4c", 0, 0.8457, 0.25]], "relaxed_in": "r²SCAN", "starting_structure": "a calculated one from the Alexandria database"}, "ground_state": {"method": "r²SCAN", "program": "dft", "energy_above_hull_meV_per_atom": 19, "magnetic_order": "ferrimagnetic", "kind_of_order_is_decided_in_this_method": false}, "notes_on_the_results": {"notes": ["At Ag and Zn, a coarser mesh of k-points may change the gradient by up to a quarter, or by 0.04 × 10²¹ V/m² where it is small.", "The gradients are those of the magnetic state, whose order, uneven filling of the orbitals or slight distortion can give a site a gradient or an asymmetry that the structure's symmetry forbids. Where it makes a site's atoms differ, the largest is given. Vzz runs from −0.93 to −0.58 at Ag and from −0.50 to −0.39 at Zn. An NQR line leaves out the hyperfine field of that order, which would split it.", "The remaining notes are on the crystal's structure and ground state.", "The magnetic order is undecided, since the lowest states are too close to rank with confidence. DFT often gives a metal weak moments that the real one lacks, so this one's may not be real."]}, "run_times": {"this_property": ["r²SCAN single point with electric field gradients, 2 runs (20 atoms, spin-polarised): 1.9 min (160 k-points) and 2.9 min (324 k-points) on 16 vCPUs (AMD EPYC)."]}}